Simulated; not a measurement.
{"formula": "MnFeIrGa", "space_group": "F-43m", "property": "relaxed structure and formation energy", "method": {"name": "r²SCAN", "program": "dft", "known_error": "On magnetic metals in our tests, it missed measured formation enthalpies by 0.08 eV per atom and volumes by 2% on average. Its competing phases and elements may have used any of our builds. Put on one zero, their energies agreed within 0.13 meV per atom in nine of ten, but about one magnetic run in fifty ended in another state."}, "notes": ["A learned potential took the relaxation's first steps, and DFT finished it. No distortion of lower symmetry was looked for, except any that an order of spins or orbitals brings, so the crystal may be unstable against one.", "The values with spin–orbit coupling rest on a further run, with no atom moved and the spins started along c. All the others leave it out.", "The hull is built from a list of measured and predicted phases of these elements, in the same method. Most of those were relaxed by a learned potential and then loosely by DFT, which in a few left the potential's cell as it was.", "In our tests the cohesive energies of 22 transition metals missed by 0.4 eV per atom on average, and a compound carries its elements' errors in proportion.", "The states at the Fermi level are averaged over about 0.1 eV.", "Our list of phases has no other structure of this formula, so none was compared.", "r²SCAN puts the magnetic metals Cr, Fe and Co too low in energy beside many of their compounds, so one that has been made can seem unstable, most of all where that element is among its competing phases. In our tests, the formation energies of CoSb, Co₂P, Zr₂Co, HfCo₂, FeGe, FeSi and Cr₃Si lay about 0.1 to 0.2 eV per atom above measured ones, but those of Pt's alloys with Cr or Fe (CrPt₃, FePt, FePt₃ and Fe₃Pt) lay about as far below.", "r²SCAN can give a metal moments that are too large, or that the real one lacks, and can choose the wrong order."], "structure": {"cell": {"a": 6.004}, "sites": [["Mn", "4a", 0, 0, 0], ["Fe", "4c", 0.25, 0.25, 0.25], ["Ir", "4b", 0.5, 0.5, 0.5], ["Ga", "4d", 0.75, 0.75, 0.75]], "relaxed_in": "r²SCAN", "before_relaxation": {"source": "a calculated one from the Open Quantum Materials Database", "space_group": "F-43m", "cell": {"a": 5.984}, "sites": [["Mn", "4a", 0, 0, 0], ["Fe", "4c", 0.25, 0.25, 0.25], ["Ir", "4b", 0.5, 0.5, 0.5], ["Ga", "4d", 0.75, 0.75, 0.75]]}}, "values": {"formation_energy_eV_per_atom": -0.301, "energy_above_hull_meV_per_atom": 55, "cohesive_energy_eV_per_atom": 4.76, "band_gap_eV": 0.0, "states_at_fermi_level_per_eV_per_atom": 0.9, "unenhanced_sommerfeld_coefficient_mJ_per_K2_per_mol_of_atoms": 2.11, "density_g_per_cm3": 11.44, "volume_Å3_per_atom": 13.53, "magnetic_order": "ferromagnetic", "kind_of_order_is_decided_in_this_method": true, "net_moment_μB_per_formula_unit": 6.99, "formation_energy_with_spin_orbit_eV_per_atom": -0.296, "band_gap_with_spin_orbit_eV": 0.0, "states_at_fermi_level_with_spin_orbit_per_eV_per_atom": 0.86, "dimensions_of_bonding": 3, "is_polar": false, "nearest_neighbours_Å": {"Fe–Ir": 2.6, "Mn–Ga": 2.6}, "neighbours": {"Mn": "4 Ga at 2.60 Å, 4 Fe at 2.60 Å and 6 Ir at 3.00 Å", "Fe": "4 Ir at 2.60 Å, 4 Mn at 2.60 Å and 6 Ga at 3.00 Å", "Ir": "4 Fe at 2.60 Å, 4 Ga at 2.60 Å and 6 Mn at 3.00 Å", "Ga": "4 Mn at 2.60 Å, 4 Ir at 2.60 Å and 6 Fe at 3.00 Å"}, "lowest_mixture_of_other_formulas": [{"formula": "MnIr2Ga4", "space_group": "R-3m", "share_of_atoms": 0.43, "formation_energy_eV_per_atom": -0.496, "structure_is_by_analogy": true}, {"formula": "Mn2Ir", "space_group": "Cmcm", "share_of_atoms": 0.283, "formation_energy_eV_per_atom": -0.408, "structure_is_from": "Alexandria"}, {"formula": "Fe7Ir", "space_group": "Im-3m", "share_of_atoms": 0.262, "formation_energy_eV_per_atom": -0.096, "structure_is_by_analogy": true}, {"formula": "Fe5Ga", "space_group": "C2/m", "share_of_atoms": 0.025, "formation_energy_eV_per_atom": -0.09, "structure_is_by_analogy": true}], "energy_above_that_mixture_meV_per_atom": 55}, "notes_on_the_results": {"notes": ["The formation energy is relative to antiferromagnetic δ-Mn (lower in r²SCAN than its usual form), ferromagnetic bcc Fe, fcc Ir and α-Ga."]}, "run_times": {"relaxation_and_ground_state": ["The learned potential PET-OMat, first guess at the structure, which DFT may not use (4 atoms): 9 s on 4 vCPUs (AMD EPYC).", "r²SCAN single point, 10 runs (spin-polarised): from 6 s (4 atoms, 6×6×6 k-mesh) to 60 s (8 atoms, 864 k-points) on 4 vCPUs (Intel Xeon), summing to 3.7 min.", "r²SCAN single point, 4 runs (16 atoms, spin-polarised): from 8 s (256 k-points, light settings) to 39 s (1,024 k-points) on 16 vCPUs, summing to 88 s.", "r²SCAN relaxation (4 atoms, 9×9×9 k-mesh, spin-polarised, 5 steps): 16 s on 4 vCPUs (Intel Xeon).", "r²SCAN relaxation, 4 runs (spin-polarised): from 7 s (8 atoms, 392 k-points, 6 steps) to 25 s (16 atoms, 256 k-points, 5 steps) on 16 vCPUs, summing to 61 s.", "r²SCAN single point with band energies (4 atoms, 16×16×16 k-mesh, bands at 145 k-points, spin-polarised): 31 s on 4 vCPUs (Intel Xeon).", "r²SCAN single point with density of states (4 atoms, 14×14×14 k-mesh, spin-polarised): 24 s on 4 vCPUs (Intel Xeon).", "r²SCAN+SOC single point with density of states (4 atoms, 14×14×14 k-mesh): 49 s on 16 vCPUs (Intel Xeon).", "Together these used 73 vCPU-minutes."]}}